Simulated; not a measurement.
{"formula": "AsSe2", "space_group": "C2", "property": "point defect", "of": {"defect": "interstitial H"}, "method": {"name": "r²SCAN+rVV10 supercell at one k-point, searched from several starting structures in PBEsol, corrected for its size, and set against HSE06's band edges", "program": "VASP 6.6.1, with our DFT code for the band edges and the permittivity, and pydefect 0.10.1 for the correction", "known_error": "This sort of defect wasn't checked systematically, but donors' levels deeper than 0.1 eV were 0.4 eV from measured ones on average, and anion vacancies' 0.6 eV; formation energies were 0.5 eV off for Schottky and Frenkel pairs, nearly all in halides, and a like calculation of neutral oxygen vacancies was 0.8 eV off."}, "notes": ["Charges from +1 to −1 were calculated, in a supercell of 48 atoms whose images lie 9.9 Å apart. There, at one mean-value k-point, away from Γ, VASP relaxed 13 defect structures with PBEsol, and then, with r²SCAN+rVV10, the best at each charge that the defect held. A relaxation stops, often at its first step in the second functional, once it is predicted to gain under 4 meV more in the first or 8 meV in the second, and that gain is counted. One that runs out of steps may have up to 50 meV left. The size correction (after Kumagai and Oba) uses a static permittivity of 7.4 to 18.3 by axis.", "H₂ is taken as no richer than at 1000 K and 1 bar, and all else is at 0 K.", "Only its likeliest places were calculated, so a lower one may have been missed. Only the nearest neighbours are listed, so longer bonds may be left out.", "The remaining notes are on the crystal's structure and ground state.", "The gap in r²SCAN+rVV10 is typically 20 to 30% too narrow, by our tests."], "caution": "Some of these results are doubtful; see the notes after them.", "values": {"host_band_gap_eV": 1.77, "stable_charges": [1, -1], "transition_levels": [{"charges": "+1/-1", "above_valence_band_eV": 0.76, "below_conduction_band_eV": 1.0}], "formation_energy_with_fermi_level_at_valence_band_top_eV": {"+1": 0.62, "0": 1.67, "-1": 2.15}, "formation_energy_with_fermi_level_in_mid_gap_eV": 1.27, "growth_for_these_energies": {"favours_the_defect": "most", "chemical_potentials_from_elements_at_0_K_eV": {"H": -0.71}, "in_equilibrium_with": ["H₂ gas at 1000 K and 1 bar"]}}, "structure": {"cell": {"a": 15.449, "b": 4.167, "c": 11.925, "beta": 124.1}, "sites": [["As", "4c", 0.1322, 0, 0.4403], ["As", "4c", 0.1841, 0.9133, 0.059], ["Se", "4c", 0.0333, 0.2789, 0.932], ["Se", "4c", 0.0916, 0.3678, 0.5662], ["Se", "4c", 0.168, 0.7924, 0.8515], ["Se", "4c", 0.2039, 0.3793, 0.3512]], "relaxed_in": "r²SCAN+rVV10", "starting_structure": "a calculated one from the Alexandria database"}, "ground_state": {"method": "r²SCAN+rVV10", "program": "our DFT code", "energy_above_hull_meV_per_atom": 15, "magnetic_order": "none"}, "notes_on_the_results": {"notes": ["Aligned by the mean electrostatic potential, HSE06's valence-band top lies 0.21 eV below r²SCAN+rVV10's, and its conduction-band bottom 0.29 eV above r²SCAN+rVV10's, whose gap is 1.27 eV with the supercell's settings. Unless it is said below, a deep level stays put while those edges move, so its depth changes by that edge's shift.", "The level (+1/−1) takes more than one electron at once (negative U), and there the charge 0 lies 0.29 eV higher.", "At a charge of +1, it has 1 Se at 1.49 Å, and one As atom has moved 0.7 Å away from it. At a charge of −1, it has 1 Se at 1.50 Å.", "At a charge of 0 the defect can capture a hole from the valence-band top, which frees 1.05 eV. Its luminescence isn't settled, since with the atoms held the charge of +1 didn't stay on the defect, so these numbers are only for information. The atoms then rearrange, by 14.5 amu^½ Å in mass-weighted distance, and give 1.07 eV to phonons, which is more than that, so it gives off no light. Of that relaxation, 0.04 eV is the correction for the cell's size, mostly for the ions' polarisation beyond it. The motion and its forces are only those within the cell. An atom moves by 1.5 Å or more, so that distance is too long if a like site lies nearer. By the forces that set off that motion, the phonons' mean energy is 19 meV, and so the Huang–Rhys factor is 57. The two states' parabolas cross 0.00 eV up, which is the classical barrier to capture without light. Any error in HSE06's gap passes into these energies. This capture is at the level (+1/0), 1.05 eV above the valence-band top and 0.71 eV below the conduction-band bottom. That isn't among the levels above, since the state at a charge of 0 misses being stable by 0.29 eV where it comes nearest. In that state, with one unpaired electron and 73% of the atoms' spin on two Se, it has 1 Se at 1.48 Å, and one Se atom has moved 0.7 Å away from it.", "At a charge of −1 at least one starting structure didn't settle, or rearranged the whole cell, and is left out.", "H is bonded at −1 as it is at +1, so it isn't a hydride there, and the two electrons are on the host."]}, "run_times": {"this_property": ["Our DFT code, r²SCAN single point, 2 runs (12 atoms): 17 s (36 k-points) and 41 s (120 k-points) on 4 vCPUs (AMD EPYC).", "Our DFT code, r²SCAN single point with band energies (12 atoms, 36 k-points, bands at 84 k-points): 17 s on 16 vCPUs (AMD EPYC).", "Our DFT code, r²SCAN single point with band energies, 4 runs (12 atoms): from 14 s (36 k-points, bands at 15 k-points) to 25 s (81 k-points, bands at 4 k-points) on 4 vCPUs (AMD EPYC), summing to 78 s.", "Our DFT code, HSE06 single point with band energies (12 atoms, 54 k-points, bands at 6 k-points): 4.5 min on 16 vCPUs (AMD EPYC).", "Our DFT code, r²SCAN DFPT Γ-point phonons, permittivity and Born charges with their ground state (12 atoms, 80 k-points, further k-points of its own for the field's response): 1.8 min on 16 vCPUs (AMD EPYC).", "pydefect, finite-size charge corrections, 15 runs: 1 to 3 s each on 4 vCPUs (AMD EPYC), summing to 32 s.", "Its runs, timed or not, include those on the perfect crystal, and any on an element, but not those behind its hull of competing phases."]}}